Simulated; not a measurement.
{"material": "MgGa", "space_group": "I4_1/a (88)", "method": "Plane-wave PAW DFT in our DFT code, on a perfect, fully ordered crystal, which may really be disordered, or stable only at another pressure or temperature. The main method, r²SCAN, relaxed it at 0 K within its space group, and searched its primitive cell for a lower electronic or magnetic state. Its Fermi surface is in r²SCAN, PBEsol, LAK (the meta-GGA of Lebeda, Aschebrock and Kümmel), HSE06 and r²SCAN with spin–orbit coupling, all from that structure and any moments, with no further search. Spin–orbit coupling is left out unless it's named. The interpolated bands were cut into sheets at a row of energies, for a thermal mean at 295 K, and Chambers's formula was summed over the electrons' semiclassical orbits on them, without magnetic breakdown. Except in any section on phonons, the scattering isn't calculated. Every state is assumed to have either the same mean free path λ or the same relaxation time, whose size then cancels from the weak-field Hall coefficient. In r²SCAN, PBEsol, LAK, HSE06 and r²SCAN with spin–orbit coupling the sheets are the program's coarser ones, since the run with the usual ones failed. The Hall tensors for assumed scattering in r²SCAN, PBEsol, LAK, HSE06 and r²SCAN with spin–orbit coupling, at 295 K, and any bands' parts of them, come instead from further runs, in which our own code summed the weak-field limit of Chambers's formula over the sheets' triangles, with no orbits. Those sheets were cut at the usual accuracy, though in HSE06 and r²SCAN with spin–orbit coupling without the program's optional refinement.", "definitions": "The Hall tensor R is that of E = (R B) × J, and is negative for electrons. Its mean is a third of its trace. The Hall density is 1/|eR|, from that mean, and counts the carriers only for a single round pocket. ρλ is the resistivity times an equal path, and its mean is that of the mean conductivity. The Hall mobility is the size of the mean R over the mean resistivity, so in an anisotropic metal it mixes directions. It's left out where the anisotropy is extreme, or puts it above the mobility for every choice of axes. The ballistic conductance is per area of the named plane. x lies along a, y in the plane of a and b, and z at right angles to both.", "tests": "Our tests, as shares of a Hall tensor's largest component (or of 0.5e-10 m³/C, if that is more), for assumed scattering: in the main method, finer meshes and sheets moved about 4,000 metals' tensors at 0 K by a median 0.3%, about one in 100 by over 10%, and the worst by 56%. Our own sum over the triangles stands in for the orbits where the usual sheets failed, where ρλ differs over tenfold between directions, or where the tensors at 0 and 295 K lie very far apart. In PBEsol, VASP with BoltzTraP2 repeated 131 cells of up to 8 atoms within a median 2.5% for equal paths and 5% for equal times, though a tenth were over about 20% off, and the worst 73%. The finer settings moved the mean transverse magnetoresistance at 100 T nm by a median 0.3% of itself and up to 20%, where it's over 0.001%. HSE06's k-mesh is twice as coarse as the others', and neither it nor the phonons' meshes were tested.", "lab_check": "Our Hall coefficients missed their lab check, which was fixed beforehand for equal paths. In 15 nonmagnetic compounds at room temperature, two of them silicides and none an aluminide, the main method's differed from the measured ones by a median 59%, with one sign wrong, and 5 of 14 elements' signs were wrong too. For equal times the compounds' differed by 57%, with no sign wrong. With the phonons' own scattering they differed by 39%, with no sign wrong, in the 14 that gave a value. Most of the measurements are of films or were read off figures, and three doubtful ones were left out. Other studies of three of our worst misses, which we looked for only afterwards, differ from those used by up to tenfold and lie nearer to ours, so these figures may overstate our errors up to twofold.", "series": ["The Ga–Mg system: Hall coefficients"], "doubts": ["Some of these results are doubtful; see the notes after them."], "with_the_phonons'_scattering": "Its phonons weren't calculated, so its stability is unchecked too.", "Hall_coefficient_at_295_K_for_assumed_scattering_1e-10_m3_C": {"r²SCAN": {"equal_mean_free_paths": {"field along a": 1.56, "field along c": 3.0, "mean": 2.04}, "equal_relaxation_times": {"field along a": 0.045, "field along c": 1.96, "mean": 0.684}}, "PBEsol": {"equal_mean_free_paths": {"field along a": 0.751, "field along c": 2.71, "mean": 1.4}, "equal_relaxation_times": {"field along a": -0.418, "field along c": 1.52, "mean": 0.228}}, "LAK": {"equal_mean_free_paths": {"field along a": 1.32, "field along c": 2.61, "mean": 1.75}, "equal_relaxation_times": {"field along a": -0.033, "field along c": 1.77, "mean": 0.568}}, "HSE06": {"equal_mean_free_paths": {"field along a": 1.48, "field along c": 3.19, "mean": 2.05}, "equal_relaxation_times": {"field along a": -0.344, "field along c": 1.55, "mean": 0.288}}, "r²SCAN with spin–orbit coupling": {"equal_mean_free_paths": {"field along a": 1.38, "field along c": 2.8, "mean": 1.85}, "equal_relaxation_times": {"field along a": -0.111, "field along c": 1.81, "mean": 0.528}}}, "its_mean_for_equal_paths": {"sign": "All 5 methods with a value have it positive, though they share that assumption.", "range_across_methods_1e-10_m3_C": 0.65, "as_percent_of_their_mean_size": 36.0}, "from_that_mean": {"r²SCAN": {"sign": "as of holes", "Hall_density_1e22_per_cm3": 3.06, "Hall_density_per_atom": 0.579, "Hall_mobility_for_each_nm_of_path_cm2_V_s": 1.23}, "PBEsol": {"sign": "as of holes", "Hall_density_1e22_per_cm3": 4.45, "Hall_density_per_atom": 0.843, "Hall_mobility_for_each_nm_of_path_cm2_V_s": 0.909}, "LAK": {"sign": "as of holes", "Hall_density_1e22_per_cm3": 3.56, "Hall_density_per_atom": 0.675, "Hall_mobility_for_each_nm_of_path_cm2_V_s": 1.08}, "HSE06": {"sign": "as of holes", "Hall_density_1e22_per_cm3": 3.04, "Hall_density_per_atom": 0.577, "Hall_mobility_for_each_nm_of_path_cm2_V_s": 1.22}, "r²SCAN with spin–orbit coupling": {"sign": "as of holes", "Hall_density_1e22_per_cm3": 3.37, "Hall_density_per_atom": 0.639, "Hall_mobility_for_each_nm_of_path_cm2_V_s": 1.11}}, "by_band_in_r²SCAN_for_equal_paths": {"about": "The bands near the Fermi level, upwards in energy, but for those with next to no part. Two that a screw axis sticks together on a face of the zone count as one.", "bands": [{"percent_of_the_conductivity": 3.2, "part_of_the_mean_Hall_coefficient_1e-10_m3_C": 0.572}, {"percent_of_the_conductivity": 11.4, "part_of_the_mean_Hall_coefficient_1e-10_m3_C": 2.99}, {"percent_of_the_conductivity": 48.3, "part_of_the_mean_Hall_coefficient_1e-10_m3_C": 1.28}, {"percent_of_the_conductivity": 25.7, "part_of_the_mean_Hall_coefficient_1e-10_m3_C": -0.986}, {"percent_of_the_conductivity": 11.4, "part_of_the_mean_Hall_coefficient_1e-10_m3_C": -1.81}]}, "magnetoresistance": {"about": "The rise of the resistivity in a field, in % and to no finer than 0.001, for equal paths. It depends only on the field times the path. A mean is over fields and currents along x, y and z. These values have no lab check.", "transverse_mean": {"r²SCAN": {"100 T nm": 3.5, "1000 T nm": 64.0}, "PBEsol": {"100 T nm": 4.1, "1000 T nm": 69.0}, "LAK": {"100 T nm": 3.5, "1000 T nm": 64.0}, "HSE06": {"100 T nm": 3.5, "1000 T nm": 63.0}, "r²SCAN with spin–orbit coupling": {"100 T nm": 3.4, "1000 T nm": 63.0}}, "longitudinal_mean": {"r²SCAN": {"100 T nm": 2.2, "1000 T nm": 30.0}, "PBEsol": {"100 T nm": 2.6, "1000 T nm": 33.0}, "LAK": {"100 T nm": 2.1, "1000 T nm": 29.0}, "HSE06": {"100 T nm": 2.1, "1000 T nm": 29.0}, "r²SCAN with spin–orbit coupling": {"100 T nm": 2.0, "1000 T nm": 29.0}}, "in_r²SCAN_at_100_T_nm": {"field along x": {"current along x": 1.9, "current along y": 3.5, "current along z": 3.1}, "field along y": {"current along x": 3.5, "current along y": 1.9, "current along z": 3.1}, "field along z": {"current along x": 3.9, "current along y": 3.9, "current along z": 2.8}}}, "Fermi_surface": {"r²SCAN": {"rho_lambda_1e-16_ohm_m2": {"along a": 14.3, "along c": 24.0, "mean": 16.6}, "mean_speed_1e5_m_s": 8.43, "ballistic_conductance_1e15_S_m2": {"(001)": 0.374, "(100)": 0.499, "(110)": 0.5, "(101)": 0.394, "(111)": 0.407}}, "PBEsol": {"rho_lambda_1e-16_ohm_m2": {"along a": 13.4, "along c": 22.4, "mean": 15.4}, "mean_speed_1e5_m_s": 8.15, "ballistic_conductance_1e15_S_m2": {"(001)": 0.398, "(100)": 0.536, "(110)": 0.533, "(101)": 0.422, "(111)": 0.437}}, "LAK": {"rho_lambda_1e-16_ohm_m2": {"along a": 14.2, "along c": 23.0, "mean": 16.3}, "mean_speed_1e5_m_s": 8.62, "ballistic_conductance_1e15_S_m2": {"(001)": 0.386, "(100)": 0.505, "(110)": 0.507, "(101)": 0.405, "(111)": 0.417}}, "HSE06": {"rho_lambda_1e-16_ohm_m2": {"along a": 14.5, "along c": 24.6, "mean": 16.8}, "mean_speed_1e5_m_s": 9.15, "ballistic_conductance_1e15_S_m2": {"(001)": 0.366, "(100)": 0.494, "(110)": 0.492, "(101)": 0.387, "(111)": 0.4}}, "r²SCAN with spin–orbit coupling": {"rho_lambda_1e-16_ohm_m2": {"along a": 14.4, "along c": 24.2, "mean": 16.7}, "mean_speed_1e5_m_s": 8.39, "ballistic_conductance_1e15_S_m2": {"(001)": 0.372, "(100)": 0.495, "(110)": 0.497, "(101)": 0.391, "(111)": 0.405}}}, "at_0_K": {"Hall_coefficient_1e-10_m3_C": {"r²SCAN": {"equal_mean_free_paths": {"field along a": 2.41, "field along c": 3.33, "mean": 2.72}, "equal_relaxation_times": {"field along a": 0.162, "field along c": 2.13, "mean": 0.819}}}, "largest_change_of_a_component_with_finer_meshes_and_sheets_in_r²SCAN": {"equal_mean_free_paths": {"1e-10_m3_C": 0.008, "percent_of_the_largest_component": 0.2}, "equal_relaxation_times": {"1e-10_m3_C": 0.003, "percent_of_the_largest_component": 0.1}}}, "copper_calculated_likewise": {"Hall_coefficient_at_295_K_1e-10_m3_C": {"with_the_phonons'_scattering": {"r²SCAN": -0.399, "PBEsol": -0.389, "RPBE": -0.477}, "equal_mean_free_paths": {"r²SCAN": -0.357, "PBEsol": -0.358, "LAK": -0.35, "HSE06": -0.375}, "equal_relaxation_times": {"r²SCAN": -0.452, "PBEsol": -0.453, "LAK": -0.444, "HSE06": -0.472}}, "transverse_magnetoresistance_at_100_T_nm_percent": {"r²SCAN": 0.027, "PBEsol": 0.027, "LAK": 0.027, "HSE06": 0.028}}, "structure_in_r²SCAN": {"conventional_cell": {"lengths_A": [10.5169, 10.5169, 5.4859], "angles_deg": [90.0, 90.0, 90.0]}, "primitive_vectors_A": [[-5.2585, 5.2585, 2.743], [5.2585, -5.2585, 2.743], [5.2585, 5.2585, -2.743]], "fractional_sites": [["Mg", 0.3853, 0.089, 0.4406], ["Mg", 0.6484, 0.9447, 0.5594], ["Mg", 0.839, 0.8984, 0.2037], ["Mg", 0.6947, 0.6353, 0.7963], ["Mg", 0.3647, 0.161, 0.0594], ["Mg", 0.1016, 0.3053, 0.9406], ["Mg", 0.911, 0.3516, 0.2963], ["Mg", 0.0553, 0.6147, 0.7037], ["Ga", 0.8072, 0.6143, 0.41], ["Ga", 0.2043, 0.3972, 0.59], ["Ga", 0.3643, 0.4543, 0.307], ["Ga", 0.1472, 0.0572, 0.693], ["Ga", 0.9428, 0.6357, 0.09], ["Ga", 0.5457, 0.8528, 0.91], ["Ga", 0.3857, 0.7957, 0.193], ["Ga", 0.6028, 0.1928, 0.807]]}, "notes_on_the_results": {"doubts": ["In HSE06 the program warned of a possible lower state, with a gap or unpaired spins, though true metals can get that warning too. None was searched for."]}, "run_times": ["relaxation of the crystal in our DFT code, with no result as it ran out of memory: 500 s on 32 vCPUs (AMD EPYC).", "r²SCAN relaxation of the crystal, with a search for lower electronic states, in our DFT code (16 atoms): 133 s on one H100.", "r²SCAN Fermi sheets at 295 K, with their orbits in a magnetic field, in our DFT code, in which at least one calculation stopped for want of memory: 192 s on 16 vCPUs (Intel Xeon).", "r²SCAN Fermi sheets at 295 K, with their orbits in a magnetic field, in our DFT code (16 atoms): 111 s on 16 vCPUs (AMD EPYC).", "r²SCAN Fermi sheets at 0 K, with their orbits in a magnetic field, in our DFT code, 2 runs (16 atoms): 73 to 164 s each on 16 vCPUs (AMD EPYC).", "PBEsol Fermi sheets at 295 K, with their orbits in a magnetic field, in our DFT code, in which at least one calculation stopped for want of memory: 96 s on 16 vCPUs (AMD EPYC).", "PBEsol Fermi sheets at 295 K, with their orbits in a magnetic field, in our DFT code (16 atoms): 98 s on 16 vCPUs (AMD EPYC).", "LAK Fermi sheets at 295 K, with their orbits in a magnetic field, in our DFT code, in which at least one calculation stopped for want of memory: 329 s on 16 vCPUs (Intel Xeon).", "LAK Fermi sheets at 295 K, with their orbits in a magnetic field, in our DFT code (16 atoms): 96 s on 16 vCPUs (AMD EPYC).", "HSE06 Fermi sheets at 295 K, with their orbits in a magnetic field, in our DFT code, in which at least one calculation stopped for want of memory: 615 s on 16 vCPUs (AMD EPYC 9755).", "HSE06 Fermi sheets at 295 K, with their orbits in a magnetic field, in our DFT code (16 atoms): 99 s on 16 vCPUs (AMD EPYC).", "r²SCAN with spin–orbit coupling Fermi sheets at 295 K, with their orbits in a magnetic field, in our DFT code, in which at least one calculation stopped for want of memory: 1,325 s on 16 vCPUs (Intel Xeon).", "r²SCAN with spin–orbit coupling Fermi sheets at 295 K, with their orbits in a magnetic field, in our DFT code (16 atoms): 181 s on 16 vCPUs (AMD EPYC).", "r²SCAN Fermi sheets at 295 K, for the sum over their triangles, in our DFT code (16 atoms): 504 s on 16 vCPUs (AMD EPYC).", "PBEsol Fermi sheets at 295 K, for the sum over their triangles, in our DFT code, 2 runs (16 atoms): 193 to 675 s each on 16 vCPUs (AMD EPYC, Intel Xeon).", "LAK Fermi sheets at 295 K, for the sum over their triangles, in our DFT code, 2 runs (16 atoms): 77 to 1,408 s each on 16 vCPUs (AMD EPYC, Intel Xeon).", "HSE06 Fermi sheets at 295 K, for the sum over their triangles, in our DFT code (16 atoms): 377 s on 16 vCPUs (Intel Xeon).", "r²SCAN with spin–orbit coupling Fermi sheets at 295 K, for the sum over their triangles, in our DFT code, in which at least one calculation stopped for want of memory: 208 s on 16 vCPUs (AMD EPYC).", "r²SCAN with spin–orbit coupling Fermi sheets at 295 K, for the sum over their triangles, in our DFT code (16 atoms): 137 s on 32 vCPUs (AMD EPYC)."]}